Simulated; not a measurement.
{"material": "amorphous Hf₆₂Zr₃₈ oxide", "family": "amorphous high-κ oxides", "design": {"base": "Hf", "second": "Zr", "second_percent": 38, "third": null, "third_percent": 0, "fourth": null, "fourth_percent": 0, "nitrogen": 0}, "nominal_atomic_percent": {"Hf": 20.67, "O": 66.67, "Zr": 12.67}, "method": "One cell of this glass, which learned potentials quenched from the melt and DFT then relaxed. One cell's values scatter about the glass's. Springs kept the hot anions from pairing. So fast a quench leaves more disorder than a real glass has, and the composition may really crystallise or unmix. VASP then calculated the cells in r²SCAN+rVV10 at one k-point, without spin. A cell counts as relaxed if no force is over 0.15 eV/Å. A learned potential proposes how the ions follow a strain or a field, and directions in which it slides are pinned. That can leave one cell's modulus a fifth too high. The moduli are Voigt's averages, an upper bound. Neighbours are counted within 1.32 times the cation's usual distance to its three nearest anions, and their means are over the cations. The mean bond length averages each kind of bond's median. The formation energy is from the elements' crystals and molecules, whose runs had their own cutoff and k-meshes, with no correction. The electrons' responses are plain r²SCAN's. The spectrum is of independent electrons on a finer mesh, with the empty bands raised by HSE06's shift. Tauc's line is fitted where α is 30,000 to 200,000 per cm, and no gap is given where it ends well below the cells' lowest transitions. The index is at 633 nm, from ε∞ in a finite field, with that spectrum's dispersion.", "check_against_measurements": {"summary": "Against measurements on dense films and bulk glasses of oxides and oxynitrides, this method's mean error, and its root-mean-square error in a change, were: density 1% low and 5% (45 cases); Young's modulus 18% low and 21% (29 cases); index 1% high and 3% (34 cases); dielectric constant κ 3% low and 37% (76 cases); Tauc gap 13% low and 23% (31 cases, and 1 with no value). Over amorphous materials of all sorts, they were 1% high and 2% for 50 bond lengths, and 1% high and 13% for 53 coordination numbers. No formation energy or thermal conductivity was compared.", "properties": {"density": {"bar": "met", "least_change_taken_as_resolved": "12%"}, "Young's modulus": {"bar": "missed, with an error in a change of 21% (23% among films), against a bar of 11% and 64% for predicting no change", "least_change_taken_as_resolved": "26%"}, "refractive index": {"bar": "missed, with an error in a change of 4.1% among films, against a bar of 3.5% and 19% for predicting no change", "least_change_taken_as_resolved": "7%"}, "dielectric constant κ": {"bar": "missed, with an error in a change of 37% (45% among films), against a bar of 15% and 90% for predicting no change", "least_change_taken_as_resolved": "57%"}, "Tauc gap": {"bar": "missed, with an error in a change of 23%, against a bar of 9% and 39% for predicting no change", "least_change_taken_as_resolved": "26%"}, "mean bond length": {"bar": "missed, with an error in a change of 2.7% among films, against a bar of 2% and 22% for predicting no change", "least_change_taken_as_resolved": "4%"}, "mean coordination number": {"bar": "missed, with an error in a change of 13% (15% among films), against a bar of 10% and 69% for predicting no change", "least_change_taken_as_resolved": "17%"}}}, "known_limit": "In the comparison with measurements, five of nine films with much La or Zr had a calculated κ of 1.6 to 1.8 times the measured one, though two of LaLuO₃ had a third too little. So a rise in κ that comes from adding either may not be real.", "atoms_in_the_cell": {"Hf": 21, "O": 68, "Zr": 13}, "density_g_per_cm3": 7.866, "youngs_modulus_gpa": 142.118, "mean_coordination": 6.471, "mean_bond_length_angstrom": 2.1, "formation_energy_ev_per_atom": -3.704, "bulk_modulus_gpa": 124.346, "shear_modulus_gpa": 54.264, "failures": [], "structure_from_the_learned_potential": {"cubic_cell_side_angstrom": 10.858, "positions_angstrom": {"Hf": [[3.965, 10.157, 4.371], [8.108, 6.032, 7.868], [3.71, 6.956, 6.244], [1.05, 4.594, 0.984], [0.668, 7.143, 8.926], [2.208, 1.634, 9.66], [2.877, 6.842, 3.158], [10.552, 10.343, 9.981], [6.914, 5.745, 0.495], [7.357, 8.626, 9.83], [9.443, 0.732, 2.374], [2.209, 9.687, 7.582], [5.341, 8.676, 1.467], [8.9, 4.713, 3.431], [3.514, 4.101, 4.298], [4.933, 10.741, 10.072], [9.855, 7.653, 1.879], [10.325, 3.938, 8.528], [0.574, 2.765, 4.305], [5.164, 3.195, 10.566], [2.834, 1.2, 1.868]], "O": [[2.091, 3.372, 5.674], [6.205, 6.903, 1.989], [6.116, 1.536, 9.724], [3.876, 9.94, 0.784], [8.053, 10.609, 6.866], [10.643, 8.874, 8.246], [9.988, 9.632, 2.533], [2.277, 5.919, 5.039], [4.608, 0.707, 2.952], [5.343, 3.098, 1.692], [7.311, 5.353, 4.747], [10.543, 5.748, 1.879], [0.914, 5.304, 7.593], [9.868, 5.968, 9.117], [6.183, 10.077, 8.605], [2.357, 4.963, 2.581], [9.03, 2.281, 9.112], [7.892, 0.522, 3.729], [10.284, 2.217, 5.77], [3.684, 3.144, 9.023], [7.826, 3.005, 4.323], [2.356, 8.356, 9.662], [9.892, 0.974, 0.431], [9.458, 6.807, 6.533], [6.446, 5.058, 7.5], [4.267, 4.637, 6.192], [1.871, 2.715, 0.63], [6.505, 9.944, 0.464], [2.174, 10.408, 5.677], [3.486, 6.035, 8.167], [0.004, 8.079, 4.972], [4.559, 5.984, 3.893], [0.938, 0.27, 8.646], [7.731, 1.759, 1.582], [8.617, 10.261, 9.528], [3.503, 7.498, 1.303], [2.495, 2.476, 3.364], [7.25, 6.544, 9.617], [5.342, 8.896, 3.44], [3.416, 0.139, 8.746], [0.321, 0.906, 3.437], [3.958, 1.484, 0.13], [5.643, 7.35, 5.936], [7.742, 8.171, 7.819], [8.126, 4.582, 1.587], [5.341, 10.703, 5.634], [8.335, 7.759, 0.588], [4.923, 5.254, 10.81], [1.54, 0.105, 0.329], [10.061, 3.007, 2.63], [2.366, 10.269, 2.84], [5.202, 3.019, 4.485], [7.19, 2.133, 6.814], [1.692, 7.665, 7.103], [7.084, 3.864, 10.336], [7.623, 8.635, 5.174], [1.222, 2.894, 8.417], [8.96, 4.306, 7.203], [10.423, 3.9, 10.606], [5.283, 8.055, 10.211], [3.116, 8.261, 4.616], [10.625, 4.739, 4.544], [1.758, 5.871, 10.442], [0.105, 8.522, 0.038], [4.041, 8.792, 7.217], [10.075, 10.446, 5.365], [8.628, 6.846, 3.272], [1.165, 7.998, 2.514]], "Zr": [[6.284, 1.95, 3.052], [6.15, 9.231, 6.684], [3.746, 6.721, 10.022], [8.744, 2.909, 0.294], [0.366, 6.243, 5.748], [0.718, 9.772, 4.114], [7.604, 0.982, 8.485], [9.294, 8.864, 6.36], [6.486, 3.895, 5.948], [6.635, 7.156, 4.084], [2.719, 4.131, 7.518], [8.605, 1.235, 5.478], [1.999, 9.019, 0.894]]}}, "structure_relaxed_by_dft": {"cubic_cell_side_angstrom": 10.833, "positions_angstrom": {"Hf": [[3.955, 10.026, 4.341], [8.123, 6.099, 7.995], [3.917, 6.747, 6.113], [0.87, 4.383, 1.001], [0.475, 7.092, 9.183], [2.042, 1.467, 9.646], [2.751, 6.688, 3.149], [10.315, 10.157, 10.2], [6.628, 5.69, 0.344], [7.537, 8.744, 9.805], [9.421, 1.002, 2.376], [2.295, 9.548, 7.625], [5.326, 8.531, 1.423], [8.983, 4.817, 3.18], [3.696, 3.958, 4.207], [4.875, 10.676, 9.985], [9.993, 7.846, 1.92], [10.244, 3.702, 8.113], [0.623, 2.991, 4.439], [4.937, 3.105, 10.549], [3.094, 1.307, 1.894]], "O": [[2.242, 3.279, 5.621], [6.474, 6.927, 1.929], [6.012, 1.502, 9.697], [3.911, 9.915, 0.824], [7.942, 10.593, 6.753], [9.853, 8.518, 8.787], [10.216, 9.907, 2.54], [2.24, 5.948, 5.115], [4.739, 0.587, 3.019], [4.854, 2.789, 1.775], [7.351, 5.318, 4.48], [10.43, 5.853, 1.693], [0.878, 5.076, 7.341], [9.927, 5.66, 8.935], [6.104, 10.008, 8.533], [2.156, 4.831, 2.659], [8.792, 2.382, 8.908], [7.923, 0.498, 3.741], [10.363, 2.558, 6.131], [3.631, 3.099, 8.98], [8.297, 2.963, 4.119], [2.508, 8.357, 9.658], [9.789, 1.055, 0.396], [9.348, 6.819, 6.531], [6.382, 5.262, 7.559], [4.331, 4.596, 6.118], [1.952, 2.686, 0.603], [6.394, 9.838, 0.34], [2.242, 10.262, 5.695], [3.359, 5.993, 8.056], [10.783, 8.218, 5.002], [4.482, 5.815, 3.761], [0.798, 10.704, 8.736], [7.678, 1.892, 1.565], [8.506, 10.537, 9.383], [3.487, 7.457, 1.367], [2.431, 2.393, 3.399], [7.816, 6.66, 9.97], [5.458, 8.845, 3.387], [3.35, 0.14, 8.643], [10.728, 1.158, 3.936], [3.827, 1.36, 10.8], [5.771, 7.275, 5.763], [7.526, 8.085, 7.81], [8.007, 4.615, 1.426], [5.201, 10.644, 5.694], [8.837, 8.78, 0.544], [4.655, 5.106, 0.056], [1.45, 0.074, 0.371], [10.329, 3.202, 2.334], [2.33, 10.402, 2.922], [5.49, 3.064, 4.46], [7.246, 2.151, 6.576], [1.146, 7.818, 7.376], [6.835, 3.85, 10.23], [7.742, 8.674, 5.192], [1.205, 2.709, 8.322], [8.667, 4.371, 6.987], [10.413, 3.721, 10.375], [5.459, 7.576, 10.315], [3.277, 8.109, 4.57], [10.598, 4.867, 4.492], [1.691, 5.785, 10.43], [0.368, 8.314, 0.118], [4.039, 8.534, 7.2], [10.244, 10.528, 5.838], [8.776, 6.979, 3.249], [1.181, 8.01, 2.628]], "Zr": [[6.357, 1.844, 3.111], [6.137, 9.167, 6.612], [3.602, 6.634, 9.952], [8.641, 2.967, 0.09], [0.335, 6.347, 5.788], [0.658, 9.956, 4.282], [7.402, 1.024, 8.307], [9.278, 8.879, 6.564], [6.752, 4.074, 5.999], [6.85, 7.255, 4.006], [2.699, 4.059, 7.465], [8.851, 1.289, 5.467], [2.058, 9.086, 1.028]]}}, "run_times": ["melt and quench on the learned potential PET-MAD-S 1.6 (with VASP's single points, to correct its pressure), 5 runs (102 atoms): 7,560 to 8,184 s each on 4 vCPUs (AMD EPYC).", "r²SCAN+rVV10 relaxation in VASP, 6 runs (99 to 102 atoms): 311 to 1,099 s each on 16 vCPUs (AMD EPYC, Intel Xeon).", "r²SCAN response to a field in VASP, 4 runs (102 atoms): 1,179 to 2,175 s each on 16 vCPUs (AMD EPYC, Intel Xeon).", "r²SCAN+rVV10 force constants in VASP, 4 runs (102 atoms): 566 to 886 s each on 16 vCPUs (AMD EPYC).", "r²SCAN+rVV10 elastic constants in VASP, 6 runs (99 to 102 atoms): 871 to 1,364 s each on 16 vCPUs (AMD EPYC, Intel Xeon).", "HSE06 levels in VASP, 4 runs (102 atoms): 227 to 380 s each on 16 vCPUs (AMD EPYC).", "r²SCAN optical spectrum in VASP, 4 runs (102 atoms): 579 to 1,205 s each on 16 vCPUs (AMD EPYC, Intel Xeon).", "melt and quench on the learned potential PET-MAD-S 1.6 (99 atoms): 6,242 s on 4 vCPUs (AMD EPYC)."]}